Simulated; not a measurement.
{"property": "binding of a point defect to a dislocation", "host": "SiC", "host_structure": "zinc-blende", "dislocation": "Lomer edge dislocation", "burgers_vector": "1/2⟨110⟩, 3.08 Å long", "line": "⟨110⟩", "glide_plane": "{001}", "core": "Si core", "form": "5/7 ring (rings as seen along the line)", "defect": "Si vacancy", "series": ["Substitutes for Si, and its vacancy, at the Lomer edge dislocation (Si core) in 3C-SiC, by defect", "Si vacancy at the dislocations of 3C-SiC, by dislocation"], "definition": "The defect's energy in the perfect crystal less that at its best place found at the core, each over the same cell without it, so that a positive value means attraction. The defect is defined by the atoms added and removed, and may take any shape. The main value has the Fermi level at the middle of each method's own gap, and on each side the charge that HSE06 makes stable there, among those found. The cores' own bands keep their filling.", "cell": "A periodic cell of 560 atoms, 12.3 Å long along the line, has two straight dislocations of opposite sign. Each lies 15 Å from the nearest other, and the cell was strained to cancel its mean stress, except along the line. The two cores are chemically unlike. One dislocation takes the defect.", "method": "Plane-wave PAW DFT in our DFT code, at 0 K, with no vibrations or spin–orbit coupling. Every run has a cutoff of 330 eV (the middle of its fade, and below the program's default for many elements) and Gaussian smearing of 0.01 eV. r²SCAN relaxed the structures, at its own lattice. The values in HSE06 and a dielectric-dependent r²SCAN hybrid (15.3% exact exchange, which is 1/ε∞ in r²SCAN) are single points on those. Each supercell's energy follows our DFT code's search for lower electronic states, magnetic ones included. The reference is a perfect supercell of 576 atoms with the same length along the line. Forces are under 0.02 eV/Å, at the k-point (¼, ¼, ¼). Charged cells have Kumagai and Oba's correction, with r²SCAN's static permittivity (a mean of 9.8), and the two cells are aligned by the potential at the atoms farthest from the cores. A charge counts only where our own test finds its carriers bound to the defect, and not spread through the cell or along a core. A carrier that only a hybrid's own relaxation would trap is missed.", "search": "At the core the learned potential PET-MAD made 53 relaxations, from unlike sites and from random leaps. At each charge of the main search another learned potential relaxed 30 starts. In 80 more in all, a neighbour had filled the vacancy. DFT relaxed 21 structures: the lowest of those and some sites picked for their strain or bonding, and at other charges its own lowest and some with a bond opened. The perfect crystal was searched likewise, with 12 in DFT.", "known_errors": "This kind of calculation missed its small check against measurements. In Si, r²SCAN binds neutral O 44% and neutral B 90% more strongly than measured, and neutral Au 53% more weakly, though measurements average over sites. A weaker check of sites, mostly against images of nitride alloys, passed with 9 of 10: in eight cases in GaN, AlN and diamond (four from one experiment) r²SCAN puts the solute on the observed side of the core, as its size alone would, and in GaN it picks the dislocation that gathers more Al, but not the one that gathers more Mg. Binding energies in other hosts, and the charge levels, are unchecked. In 15 repeats, a cell with 1.8 times the atoms changed r²SCAN's binding by 0.025 eV (3%) on average, and by up to 0.08 eV (20%) for a charged dopant in GaAs. In 5, a longer line changed it by 0.016 eV (1%) on average. In 29 random cases, two searches from different seeds, one twice as wide and neither with exchanges of atoms, gave main values within 0.05 eV in 25. For a vacancy and an interstitial in SiC they differed by 0.6 and 0.7 eV (19 and 66%). In 6 cases the energy at some charge differed by over 0.1 eV, so the other charges and the levels are less sure. On 67 bindings in 14 semiconductors, r²SCAN in VASP differed by 0.024 eV (2%) on average, and at most by 0.18 eV (43%), for Cu in InP. That leaves out five in which VASP ended in another spin state, and those in which it gave no value. In 58 tests of r²SCAN, PBEsol and RPBE on small cells, these settings gave forces within 0.5% of those at 600 eV with the default cores.", "doubts": ["Some of these results are doubtful; see the notes after them."], "charge": {"at_the_core": 1, "in_the_perfect_crystal": 2}, "binding_energy_eV": {"r²SCAN": 3.19, "HSE06": 2.98, "dielectric-dependent r²SCAN hybrid": 3.22}, "by_charge": {"+2": {"r²SCAN at the core": "3 Si at 1.66–1.96 Å from the defect's middle, 0.0 μB", "r²SCAN in the perfect crystal": "3 Si + 1 C at 1.93–2.36 Å from the defect's middle, 0.0 μB", "binding_eV": {"r²SCAN": 2.97, "HSE06": 2.89}}, "+1": {"r²SCAN at the core": "3 Si at 1.64–1.95 Å from the defect's middle, 1.0 μB", "r²SCAN in the perfect crystal": "3 Si + 1 C at 1.91–2.36 Å from the defect's middle, 1.0 μB", "binding_eV": {"r²SCAN": 3.36, "HSE06": 3.29}}, "0": {"r²SCAN at the core": "3 Si at 1.57–2.01 Å from the defect's middle, 0.0 μB", "r²SCAN in the perfect crystal": "3 Si at 1.77–1.95 Å from the defect's middle, 2.0 μB, and metastable, as freeing carriers to a band gains 0.06 eV"}, "−1": {"r²SCAN at the core": "3 C at 2.07–2.10 Å from the defect's middle, 3.0 μB, but not stable while the clean core is neutral, so the core itself may hold these carriers", "r²SCAN in the perfect crystal": "4 C at 2.05 Å from the defect's middle, 3.0 μB"}, "−2": {"r²SCAN at the core": "3 C at 2.08–2.10 Å from the defect's middle, 2.0 μB, but not stable while the clean core is neutral, so the core itself may hold these carriers", "r²SCAN in the perfect crystal": "4 C at 2.02–2.07 Å from the defect's middle, 2.0 μB, and metastable, as freeing carriers to a band gains 0.46 eV"}}, "charge_levels": {"about": "Transitions between the charges that count, in eV above the perfect crystal's valence edge, so with no shallow, hydrogen-like ones. HSE06 has only the charges that r²SCAN makes stable in or near its gap, at the core or in the crystal. The core's are given only within the window in which the clean core stays neutral, as judged by the clean array's bands and by opening a bond to trap two carriers.", "r²SCAN": {"crystal's_gap": 1.72, "in_the_perfect_crystal": {"+2/+1": 1.03, "+1/−1": 1.5}, "window": [0.34, 1.66], "at_the_core": {"+2/+1": 0.65, "+1/0": 1.39}, "binding_eV_with_the_Fermi_level_at_the_window's_ends": [2.97, 3.3]}, "HSE06": {"crystal's_gap": 2.23, "in_the_perfect_crystal": {"+2/+1": 1.43, "+1/−1": 2.13}, "window": [0.34, 2.18], "at_the_core": {"+2/+1": 1.03, "+1/0": 1.81}, "binding_eV_with_the_Fermi_level_at_the_window's_ends": [2.89, 3.57]}}, "by_place": {"about": "r²SCAN's binding at each unlike place that it relaxed, with the charge 0 there and in the perfect crystal. A vacancy that hopped has no volume here.", "columns": ["x from the core's middle (Å)", "y", "the clean site's volume (% over the crystal's)", "nearest atoms", "binding (eV)"], "rows": [[-1.4, -3.2, null, "3 Si at 1.57–2.01 Å from the defect's middle, with 0 μB, for 2 in the crystal", 3.75], [-1.2, -2.2, 13.5, "3 C at 1.81–1.93 Å from the defect's middle", 1.55], [-2.0, 0.3, 14.5, "3 C at 2.07–2.15 Å from the defect's middle"], [-7.8, 4.9, 0.0, "4 C at 1.97–2.15 Å from the defect's middle, with 0 μB, for 2 in the crystal", "between the dislocations"]]}, "structures_in_r²SCAN": {"about": "Of the main states. Atoms are given in Å from the middle of the defect, with z along the line, and at the core y normal to {001}. The crystal's nearest neighbours are 1.89 Å apart.", "clean_core": {"period_ang": 3.08, "in_6.16_ang_of_line": {"rings_of_3_4_5_or_7_atoms": {"5": 4, "7": 4}, "atoms_without_their_four_usual_neighbours": {"Si bonded to 3 C and 1 Si": 4}}, "shortest_and_longest_bonds_ang": {"Si–C": [1.8, 2.18], "Si–Si": [2.3, 2.3]}, "least_and_greatest_bond_angle_deg": [97, 129]}, "at_the_core": {"ang_from_the_core's_middle": 3.5, "side": "the extra half-plane's (compressed)", "nearest_atoms": "3 Si at 1.64–1.95 Å from the defect's middle", "moment_added_to_the_cell_muB": 1.0, "charge_correction_eV": 0.1, "shape": "An atom of the other element has filled the vacancy, which leaves an antisite and a vacancy of that element.", "atoms": ["Si 1.24 -1.08 0.04", "Si -1.39 -0.99 0.06", "Si 0.27 0.99 1.65", "C 0.41 1.19 -1.96", "C 2.67 0.05 -0.05", "C -2.68 0.30 0.01", "C -0.64 2.24 -1.60", "C 1.36 -2.09 -1.51", "C -1.55 -1.98 -1.51", "C -0.85 2.38 1.50", "C 1.38 -2.12 1.55", "C 0.04 0.14 -2.99", "C -1.57 -2.02 1.58", "Si 2.33 1.05 -1.61", "C -0.02 -0.02 3.12", "Si 2.55 1.00 1.52", "Si -2.48 1.36 -1.56", "Si -2.57 1.37 1.55"]}, "in_the_perfect_crystal": {"nearest_atoms": "3 Si + 1 C at 1.93–2.36 Å from the defect's middle", "moment_added_to_the_cell_muB": 0.0, "charge_correction_eV": 0.38, "shape": "An atom of the other element has filled the vacancy, which leaves an antisite and a vacancy of that element.", "atoms": ["Si -0.06 -1.93 0.00", "Si -0.96 0.61 1.56", "Si -0.96 0.62 -1.57", "C 2.23 0.79 0.00", "C 1.85 2.27 0.00", "C 2.61 0.11 1.32", "C 2.61 0.11 -1.32", "C 0.88 -2.46 -1.52", "C -0.87 2.47 1.51", "C 0.88 -2.46 1.52", "C -0.87 2.48 -1.51", "C 0.01 0.00 -3.04", "C 0.01 0.00 3.04", "C -2.69 -0.02 -1.53", "C -1.81 -2.51 0.00", "C -2.69 -0.02 1.53"]}}, "notes_on_the_results": {"doubts": ["So whatever happens over about 5 Å from a core may owe more to the cell than to a lone dislocation."]}, "run_times": ["r²SCAN relaxation of the host alone in the dipole's cell, with a search for lower electronic states, in our DFT code (560 atoms): 261 s on 16 vCPUs (AMD EPYC).", "a search of a defect's sites and shapes, with the learned potential PET-MAD, 2 runs (560 to 576 atoms): 143 to 262 s each on 16 vCPUs (AMD EPYC, Intel Xeon).", "r²SCAN relaxation of the defect in the dipole's cell, with a search for lower electronic states, in our DFT code, 21 runs (559 atoms): 307 to 5,435 s each on 16 vCPUs (AMD EPYC).", "relaxations with a learned potential, and not DFT, 16 runs (559 to 575 atoms): 5 to 11 s each on one shared H100.", "HSE06 single point of the defect in the dipole's cell, with a search for lower electronic states, in our DFT code, 3 runs (559 atoms): 28 to 30 s each on one H200.", "HSE06 single point of the host alone in the dipole's cell, with a search for lower electronic states, in our DFT code (560 atoms): 32 s on one H100.", "r²SCAN relaxation of carriers that the clean core traps, in the dipole's cell, with a search for lower electronic states, in our DFT code, 2 runs (560 atoms): 277 to 365 s each on 16 vCPUs (AMD EPYC).", "dielectric-dependent r²SCAN hybrid single point of the defect in the dipole's cell, with a search for lower electronic states, in our DFT code (559 atoms): 36 s on one H200.", "dielectric-dependent r²SCAN hybrid single point of the host alone in the dipole's cell, with a search for lower electronic states, in our DFT code (560 atoms): 39 s on one H200.", "r²SCAN relaxation of the host alone in the perfect supercell, with a search for lower electronic states, in our DFT code (576 atoms): 245 s on 16 vCPUs (AMD EPYC).", "r²SCAN relaxation of the defect in the perfect supercell, with a search for lower electronic states, in our DFT code, 12 runs (575 atoms): 275 to 2,674 s each on 16 vCPUs (AMD EPYC).", "HSE06 single point of the defect in the perfect supercell, with a search for lower electronic states, in our DFT code, 3 runs (575 atoms): 26 to 40 s each on one H200.", "HSE06 single point of the host alone in the perfect supercell, with a search for lower electronic states, in our DFT code (576 atoms): 29 s on one H200.", "dielectric-dependent r²SCAN hybrid single point of the defect in the perfect supercell, with a search for lower electronic states, in our DFT code (575 atoms): 36 s on one H200.", "dielectric-dependent r²SCAN hybrid single point of the host alone in the perfect supercell, with a search for lower electronic states, in our DFT code (576 atoms): 36 s on one H200."]}